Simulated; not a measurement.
{"material": "amorphous Ge₅₀Sb₁₁Se₃₉", "nominal_atomic_percent": {"Ge": 50.0, "Sb": 11.0, "Se": 39.0}, "how_its_cells_were_made": "A learned potential (a NEP) cooled 6 melts of about 100 atoms (starting temperature 1200 K) at 0.7 K/ps, under 0.3 GPa, and another, PET-MAD, annealed them. VASP, in r²SCAN+rVV10 without spin, then relaxed each glass's atoms and volume at 0 K. The melts were cooled under a load, which was chosen to bring six trial glasses near their measured densities. So fast a quench leaves more disorder than a real glass has, and the composition may really crystallise or unmix.", "cell": "Number 6 of 6. One cell's values scatter about the glass's.", "atoms_in_the_cell": {"Ge": 51, "Sb": 12, "Se": 40}, "structure": {"method": "A learned potential's quench, last relaxed in r²SCAN+rVV10 by our DFT code.", "cubic_cell_side_angstrom": 14.007, "positions_angstrom": {"Ge": [[7.95, 1.92, 4.31], [4.95, 3.06, 0.2], [8.23, 1.73, 6.79], [4.39, 2.21, 5.79], [7.21, 4.13, 0.38], [7.64, 5.88, 5.19], [1.02, 8.08, 8.57], [2.0, 3.76, 12.61], [13.99, 9.6, 3.13], [3.63, 6.22, 4.51], [12.35, 13.62, 7.65], [12.29, 2.99, 6.32], [10.96, 8.09, 9.57], [10.3, 12.76, 2.68], [9.03, 2.33, 1.09], [7.97, 9.2, 11.19], [2.18, 1.41, 2.4], [12.01, 9.83, 6.36], [11.97, 4.88, 4.63], [4.87, 10.35, 0.11], [8.34, 0.27, 2.56], [3.69, 7.05, 13.45], [8.03, 3.04, 10.64], [11.42, 4.47, 11.11], [12.78, 13.28, 3.4], [5.7, 2.72, 3.78], [1.66, 10.77, 12.74], [13.2, 1.69, 13.57], [1.47, 13.81, 4.13], [4.25, 8.7, 2.11], [9.85, 10.33, 3.04], [2.03, 12.06, 2.44], [2.19, 6.19, 9.83], [11.63, 3.3, 8.8], [7.39, 0.61, 10.61], [13.04, 4.0, 2.52], [11.35, 0.9, 9.57], [9.13, 12.0, 12.82], [6.61, 11.79, 12.82], [13.23, 11.09, 9.79], [13.16, 0.49, 11.24], [1.33, 4.85, 6.96], [9.17, 3.37, 8.38], [5.79, 5.15, 3.73], [6.65, 8.11, 5.59], [1.38, 11.75, 8.87], [13.21, 7.74, 6.87], [6.2, 9.5, 3.54], [4.64, 1.33, 2.02], [5.01, 5.61, 11.77], [9.94, 9.14, 5.26]], "Sb": [[7.62, 5.44, 12.0], [12.8, 6.02, 0.79], [1.23, 0.13, 7.69], [11.01, 11.28, 8.35], [1.64, 3.86, 3.2], [9.97, 6.67, 4.19], [6.09, 13.51, 8.46], [10.03, 7.0, 1.24], [6.08, 12.98, 2.08], [1.81, 0.82, 10.56], [3.59, 13.7, 5.9], [8.04, 9.68, 7.21]], "Se": [[3.77, 4.47, 6.46], [7.72, 5.15, 7.49], [6.14, 11.78, 4.41], [2.68, 12.31, 10.85], [13.82, 11.6, 1.53], [13.73, 6.65, 4.77], [3.74, 9.36, 12.19], [0.64, 2.78, 5.72], [8.37, 13.39, 7.24], [3.19, 12.23, 0.27], [8.27, 7.84, 9.21], [4.39, 3.15, 11.8], [1.21, 4.05, 9.34], [12.94, 12.2, 11.91], [4.52, 6.27, 9.52], [12.09, 1.87, 1.71], [13.48, 11.23, 5.08], [6.06, 0.11, 12.57], [3.08, 4.6, 0.8], [9.48, 3.47, 3.31], [10.94, 6.7, 11.7], [2.41, 9.9, 7.82], [2.67, 10.04, 3.54], [6.97, 8.08, 12.99], [1.62, 6.41, 12.15], [9.46, 13.38, 10.8], [6.54, 10.97, 10.5], [7.94, 9.53, 1.89], [5.93, 2.12, 7.75], [1.5, 1.11, 0.04], [10.0, 2.85, 12.14], [6.56, 6.08, 1.68], [13.13, 4.14, 12.91], [11.43, 0.78, 5.64], [4.39, 7.8, 6.24], [10.69, 12.99, 0.3], [11.42, 9.18, 1.51], [13.73, 8.85, 10.48], [11.53, 6.37, 7.84], [10.08, 9.95, 12.05]]}}, "density": {"method": "The volume that VASP's r²SCAN+rVV10 gave after the learned potential's quench.", "known_error": "It was about 4% under the measured density in 32 chalcogenide glasses and films.", "g_per_cm3": 5.03}, "thermal_conductivity": {"method": "Calculated by the harmonic theory of Allen and Feldman, in r²SCAN+rVV10 without spin, by our plane-wave PAW DFT code. That relaxed the cell's atoms again at its volume, to 0.003 eV/Å, and found its force constants by perturbation theory, at 300 eV and Γ. They were interpolated to 4×4×4 wavevectors. The long-ranged forces of the Born charges are left out in this cell, where the filled and empty levels at that k-point, which may be a defect's, lie within 0.5 eV, and the levels there are smeared by 0.05 eV. A mode's diffusivity sums its couplings to the others by the heat flux, and we gave that sum's delta function a Gaussian's standard deviation of 0.41 meV, which is four spacings of the lower half of the modes. The modes have Bose–Einstein statistics, and the structure is frozen at every temperature. Anharmonicity, the long free paths of sound waves, any electrons' heat and a film's interfaces are left out.", "known_error": "It usually reads low, and it failed its check on changes. For about 35 chalcogenide glasses and films at room temperature, it gave a median of about 0.75 of the measured value, and 0.6 to 1.15 for eight in ten. Most bulk selenides read about 0.7, as did Ge₂Sb₂Te₅, the best-measured film, while one laboratory's films and two Te-rich glasses mostly read high. It followed the changes among bulk Ge–Ga–Se glasses, but among like tellurides it did worse than assuming none. Other temperatures are unchecked, and many such glasses soften or crystallise below 600 K.", "at_300_k_w_per_m_k": 0.203, "along_x_y_and_z_at_300_k_w_per_m_k": [0.183, 0.21, 0.216], "by_temperature_w_per_m_k": {"100 K": 0.181, "150 K": 0.194, "200 K": 0.199, "250 K": 0.201, "300 K": 0.203, "400 K": 0.204, "500 K": 0.205, "600 K": 0.205}}, "run_times": ["r²SCAN+rVV10 relaxation, perturbation theory and Allen–Feldman sums in our DFT code (103 atoms): 1,033 s on 16 vCPUs (AMD EPYC)."]}